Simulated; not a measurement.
{"formula": "YAu4Bi", "space_group": "F-43m", "property": "orbital make-up of the electronic states", "method": {"name": "r²SCAN, with Löwdin's projections of the states", "program": "our DFT code", "known_error": "In our tests on 61 crystals, our DFT code and VASP agreed within 0.05 eV on a centre and 1 point on a share nine times in ten, but another choice of orbitals often changes a share by 10 to 60% of itself, and typically moves a centre by 0.1 eV, or by 0.3 for an early metal's d and 0.7 for a metal's p."}, "notes": ["Our DFT code projects the states on free atoms' orbitals, made orthogonal by Löwdin's method, and our own script averages over energy, so counts and shares are approximate.", "A shell's centre is the mean energy of the middle 80% of its filled states, over all its element's atoms, and its marks are the means around their 10% and 90% points. Its count includes its share of the bonds, so a formally empty shell has one too.", "Energies are from the Fermi level, and states are counted down to −12 eV, or −17 for Y 4d, Bi 6s and Bi 6p. A shell may have gaps between its marks, so its centre is a mean and needn't be a level. Weight in a distant band can pull a mark far out, and the centre too.", "Densities of states are of both spins, and are converged to about 5%, except beside narrow peaks and in dips. Those at the Fermi level are averaged over about 0.1 eV, so beside a steep edge they take in its tail.", "The rest of the states lies in shells that aren't named, such as most elements' outer s, or in no orbital, as between the atoms. Most metals' empty p shells aren't projected on, so their neighbours' counts and shares take in part of that weight.", "The d shell of Y is wide enough to take in part of the neighbours' states, so its weight in the filled states and at the Fermi level can be too high.", "These states are calculated without spin–orbit coupling, which would split Au 5d and Bi 6p."], "structure": {"cell": {"a": 7.98}, "sites": [["Y", "4a", 0, 0, 0], ["Au", "16e", 0.6253, 0.6253, 0.6253], ["Bi", "4c", 0.25, 0.25, 0.25]], "relaxed_in": "r²SCAN", "starting_structure": "a calculated one from the Alexandria database"}, "values": {"filled_shells": {"Y 4d": {"electrons_per_atom": 1.9, "centre_eV": -3.47, "lower_mark_eV": -7.5, "upper_mark_eV": -0.6}, "Au 5d": {"electrons_per_atom": 9.7, "centre_eV": -4.79, "lower_mark_eV": -6.4, "upper_mark_eV": -3.0}, "Bi 6s": {"electrons_per_atom": 1.9, "centre_eV": -10.91, "lower_mark_eV": -11.8, "upper_mark_eV": -4.1}, "Bi 6p": {"electrons_per_atom": 3.6, "centre_eV": -3.09, "lower_mark_eV": -6.5, "upper_mark_eV": -0.7}}, "states_at_the_fermi_level_per_eV_per_atom": 0.13, "mean_states_per_eV_per_atom_in_ranges_from_the_fermi_level": {"−1.5 to 0 eV": 0.41, "−0.3 to 0 eV": 0.27, "0 to 0.3 eV": 0.095, "0 to 1.5 eV": 0.52}, "shares_at_the_fermi_level_percent": {"Y 4d": 32, "Bi 6p": 26, "Au 5d": 10, "Bi 6s": 1, "the rest": 32}, "states_at_the_fermi_level_per_eV_per_atom_of_its_element": {"Y 4d": 0.24, "Au 5d": 0.019, "Bi 6s": 0.01, "Bi 6p": 0.2}}, "ground_state": {"method": "r²SCAN", "program": "our DFT code", "energy_above_hull_meV_per_atom": 89, "magnetic_order": "none"}, "notes_on_the_results": {"notes": ["Within 1.5 eV of the Fermi level the density of states, per eV and atom and averaged over about 0.1 eV, is highest (0.92) at −1.30 eV. It stays above half of that from −1.83 to −1.12 eV, which reaches beyond those 1.5 eV. Within 1.5 eV of the Fermi level it is lowest (0.072) at +0.10 eV."]}, "run_times": {"this_property": ["Our DFT code, r²SCAN single point with density of states (6 atoms, 8×8×8 k-mesh, 14×14×14 k-mesh for the density of states): 25 s on 4 vCPUs (AMD EPYC)."]}}